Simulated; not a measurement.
{"formula": "BaSnS2", "space_group": "P2_1/c", "property": "relaxed structure and ground state", "method": {"name": "B3LYP", "program": "dft", "in_general": "The crystal is relaxed with density functional theory in a plane-wave PAW code, using B3LYP, a hybrid functional that was fitted to molecules, with a fifth of exact exchange, with spin. DFT starts from a learned potential's guess (PET-MAD or PET-OMat) where that lies near the starting structure, and from the starting structure too where the guess goes far. A few collinear magnetic orders are tried wherever a moment survives, and the relaxation keeps the starting symmetry unless such an order lowers it. All this is at 0 K, for perfectly ordered crystals, without zero-point energy, spin–orbit coupling, a Hubbard U or long-range dispersion forces. Here r²SCAN relaxes each crystal first and searches its magnetic orders. B3LYP then relaxes it again on a coarser k-mesh, and its energy is corrected to the usual mesh by the change that r²SCAN shows between the two. In HSE06, where we tested it, that leaves an error of about 2 meV per atom in an insulator, and up to 20 in a metal. Where both functionals give a crystal no moments and a gap of over 0.15 eV, and r²SCAN shows that the coarser mesh displaces its structure, that is corrected in the same way."}, "structure": {"cell": {"a": 6.289, "b": 12.862, "c": 6.417, "beta": 92.59}, "sites": [["Ba", "4e", 0.0214, 0.125, 0.2563], ["Sn", "4e", 0.5042, 0.6368, 0.7407], ["S", "4e", 0.0807, 0.1244, 0.7561], ["S", "4e", 0.4778, 0.6638, 0.1479]], "relaxed_in": "B3LYP", "starting_structure": "a measured one from the Crystallography Open Database", "before_relaxation": {"space_group": "P2_1/c", "cell": {"a": 6.085, "b": 12.14, "c": 6.236, "beta": 97.06}, "sites": [["Ba", "4e", 0.0567, 0.1204, 0.2589], ["Sn", "4e", 0.4588, 0.6307, 0.6982], ["S", "4e", 0.1249, 0.1239, 0.7668], ["S", "4e", 0.4301, 0.6619, 0.1084]]}}, "values": {"volume_Å3_per_atom": 32.41, "density_g_per_cm3": 4.1, "formation_energy_eV_per_atom": -1.494, "band_gap_eV": 2.64, "least_direct_gap_eV": 2.64, "magnetic_order": "none"}, "measured": ["Measured at an unlisted temperature: a = 6.085 Å, b = 12.140 Å, c = 6.236 Å and β = 97.06° (Iglesias and Steinfink, Acta Crystallographica B 29, 1480, 1973; COD 2106986). The relaxed volume is 13.4% larger. In the measured cell, the relaxed fractional coordinates put the farthest atom 0.37 Å from its measured place."], "notes_on_the_results": {"notes": ["Relaxed BaSnS₂: space group P2_1/c, 16 atoms in the primitive cell, 32.41 Å³ per atom, 4.10 g/cm³", "Neighbours: Ba has 6 S at 3.21 to 3.27 Å [BaS₆ octahedron, angles 75 to 110°]. Sn has 3 S (1 at 2.61, 1 at 2.64 and 1 at 2.65 Å) [SnS₃ trigonal pyramid]. S1 has 1 Sn at 2.61 Å and 4 Ba at 3.21 to 3.27 Å. S2 has 2 Sn at 2.64 and 2.65 Å (110° apart) and 2 Ba at 3.22 and 3.26 Å.", "Formation energy: −1.494 eV per atom, from bcc Ba (space group Im-3m), grey Sn (space group Fd-3m) and orthorhombic S₈ (space group Fddd).", "Magnetism: no moments.", "r²SCAN had relaxed the crystal to 29.66 Å³ per atom.", "Band gap (B3LYP): 2.64 eV, direct, at the zone-boundary point k = (0.5, 0, 0). On this structure r²SCAN's gap is 1.80 eV, and direct. Here k is in the reciprocal axes of the conventional cell."]}, "run_times": {"this_calculation": ["r²SCAN single point, 3 runs (16 atoms): from 6 s (12 k-points) to 15 s (18 k-points, spin-polarised) on 4 vCPUs (AMD EPYC), summing to 27 s.", "r²SCAN single point, 3 runs (16 atoms): from 6 s (84 k-points) to 13 s (72 k-points) on 16 vCPUs, summing to 26 s.", "r²SCAN relaxation, 2 runs (16 atoms): 12 s (18 k-points, 7 steps) and 17 s (72 k-points, 8 steps) on 16 vCPUs.", "r²SCAN relaxation (16 atoms, 12 k-points, 6 steps): 14 s on 4 vCPUs (AMD EPYC).", "B3LYP relaxation (16 atoms, 12 k-points, 7 steps): 42 s on 16 vCPUs (AMD EPYC).", "B3LYP single point (16 atoms, 12 k-points): 23 s on 16 vCPUs (Intel Xeon).", "r²SCAN single point with band energies, 3 runs (16 atoms, 18 k-points): from 7 s (bands at 35 k-points) to 9 s (bands at 65 k-points) on 16 vCPUs (AMD EPYC), summing to 24 s.", "B3LYP single point with band energies (16 atoms, 18 k-points, bands at 4 k-points): 23 s on 32 vCPUs (AMD EPYC).", "Together these used 53 vCPU-minutes."]}}